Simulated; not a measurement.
{"formula": "BaSn3", "space_group": "P6_3/mmc", "property": "relaxed structure and formation energy", "method": {"name": "r²SCAN", "program": "dft", "known_error": "On alloys and other crystals with few anions or none in our tests, it missed measured formation enthalpies by 0.05 eV per atom and volumes by 1.5% on average. Its competing phases and elements may have used one too. Put on one zero, their energies agreed within 0.13 meV per atom in nine of ten, but about one magnetic run in fifty ended in another state."}, "notes": ["A learned potential took the relaxation's first steps, and DFT finished it. No distortion of lower symmetry was looked for, except any that an order of spins or orbitals brings, so the crystal may be unstable against one.", "The values with spin–orbit coupling rest on a further run, with no atom moved. All the others leave it out.", "The hull is built from a list of measured and predicted phases of these elements, in the same method. Most of those were relaxed by a learned potential and then loosely by DFT, which in a few left the potential's cell as it was.", "The states at the Fermi level are averaged over about 0.1 eV.", "The formation energy is relative to bcc Ba and grey Sn.", "r²SCAN puts grey tin, the reference for Sn, about 0.1 eV per atom too far below white tin, the metal (against the real difference in Mehl et al., arXiv:2010.07168). So a metal's formation energy can be about 0.1 eV too high for each Sn atom, as our fit to measured intermetallics also finds, with a wide scatter. That changes its energy above the hull only where elemental Sn is a competing phase."], "caution": "Some of these results are doubtful; see the notes after them.", "values": {"formation_energy_eV_per_atom": -0.494, "energy_above_hull_meV_per_atom": 28, "cohesive_energy_eV_per_atom": 3.45, "band_gap_eV": 0.0, "states_at_fermi_level_per_eV_per_atom": 0.4, "unenhanced_sommerfeld_coefficient_mJ_per_K2_per_mol_of_atoms": 0.95, "density_g_per_cm3": 6.34, "volume_Å3_per_atom": 32.31, "magnetic_order": "none", "formation_energy_with_spin_orbit_eV_per_atom": -0.495, "band_gap_with_spin_orbit_eV": 0.0, "states_at_fermi_level_with_spin_orbit_per_eV_per_atom": 0.4, "dimensions_of_bonding": 3, "is_polar": false, "nearest_neighbours_Å": {"Sn–Sn": 3.08, "Ba–Sn": 3.69}, "neighbours": {"Ba": "12 Sn (6 at 3.69 and 6 at 3.73 Å) [distorted anticuboctahedron]", "Sn": "6 Sn (2 at 3.08 and 4 at 3.24 Å) and 4 Ba (2 at 3.69 and 2 at 3.73 Å)"}, "lowest_mixture_of_other_formulas": [{"formula": "BaSn2", "space_group": "P-3m1", "share_of_atoms": 0.75, "formation_energy_eV_per_atom": -0.696, "structure_is_from": "the Materials Project"}, {"formula": "Sn", "share_of_atoms": 0.25}], "energy_above_that_mixture_meV_per_atom": 28}, "measured": ["Measured at 120 K: a = 7.228 Å and c = 5.469 Å (Schäfer et al., Crystals, 2011; COD 1508415). The relaxed volume is 4.5% larger. In the measured cell, the relaxed fractional coordinates put every atom within 0.03 Å of its measured place.", "The measured topological class is that of a semimetal whose bands touch, with Dirac points about 0.7 eV below the Fermi level, at 20 K, by angle-resolved photoemission, on a single crystal (Huang et al., arXiv:2104.13033, 2021).", "Measured: band gap 0 eV (metallic, no gap).", "Measured: formation enthalpy -194.6 kJ/mol.", "Measured: formation enthalpy -189 kJ/mol (relative to gray tin).", "Measured: formation enthalpy -46.5 kcal/mol, or -0.504 eV/atom (298 K).", "Measured: volume 30.93 Å³/atom (120 K, diffraction)."], "structure": {"cell": {"a": 7.424, "c": 5.415}, "sites": [["Ba", "2c", "1/3", "2/3", 0.25], ["Sn", "6h", 0.8617, 0.7234, 0.25]], "relaxed_in": "r²SCAN", "before_relaxation": {"source": "a measured one from the Crystallography Open Database", "space_group": "P6_3/mmc", "cell": {"a": 7.228, "c": 5.469}, "sites": [["Ba", "2c", "1/3", "2/3", 0.25], ["Sn", "6h", 0.8593, 0.7186, 0.25]]}}, "notes_on_the_results": {"notes": ["Learned potentials relaxed some other structures of this formula and put them higher, and DFT didn't calculate them, so one may still be lower. The nearest is in space group R-3m, and is estimated to lie about 25 meV per atom higher.", "The relaxed crystal is itself among the listed phases, one from the Materials Project, and the Materials Project or the COD lists a sample in its space group.", "No moments survive from a start with parallel spins."]}, "run_times": {"relaxation_and_ground_state": ["r²SCAN single point, 4 runs (8 atoms): from 6 s (175 k-points, light settings) to 12 s (4×4×4 k-mesh, spin-polarised) on 4 vCPUs (AMD EPYC), summing to 39 s.", "r²SCAN relaxation (8 atoms, 175 k-points, 6 steps): 18 s on 4 vCPUs (AMD EPYC).", "r²SCAN relaxation (8 atoms, 441 k-points, 4 steps): 7 s on 16 vCPUs (AMD EPYC).", "r²SCAN single point with band energies (8 atoms, 216 k-points, bands at 96 k-points): 8 s on 16 vCPUs (AMD EPYC).", "r²SCAN single point with density of states (8 atoms, 96 k-points, 768-point k-mesh for the density of states): 15 s on 4 vCPUs (AMD EPYC).", "r²SCAN+SOC single point with density of states (8 atoms, 96 k-points, 768-point k-mesh for the density of states): 15 s on 16 vCPUs (AMD EPYC).", "Together these used 13 vCPU-minutes."]}}